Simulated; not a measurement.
{"formula": "Sr2CoTaO6", "space_group": "Fm-3m", "property": "point defect", "of": {"defect": "N on O's site"}, "method": {"name": "DD-RSH-CAM supercell at one k-point, with the atoms held where r²SCAN left them after a search in PBEsol, and corrected for its size", "program": "VASP 6.6.1, with our DFT code for the band gap and the permittivities, and pydefect 0.10.1 for the correction", "known_error": "Four deep acceptors' levels were 0.4 to 1.2 eV deeper than measured."}, "notes": ["Charges from +1 to −1 were calculated, in a supercell of 60 atoms whose images lie 9.5 Å apart. There, at one mean-value k-point, away from Γ, VASP relaxed ten defect structures with PBEsol, and then, with r²SCAN, the best at each charge that the defect held. A relaxation stops, often at its first step in the second functional, once it is predicted to gain under 4 meV more in the first or 8 meV in the second, and that gain is counted. One that runs out of steps may have up to 50 meV left. The size correction (after Kumagai and Oba) uses a static permittivity of 21.", "Each charge's spin was chosen at a k-point that splits degenerate levels, and in PBEsol unless another came close there, so a higher one may be the true one. Only the nearest neighbours are listed, so longer bonds may be left out. The host's Co may turn high-spin beside a defect, which wasn't sought, so lower states may have been missed.", "The remaining notes are on the crystal's structure and ground state.", "The gap in r²SCAN is typically 20 to 30% too narrow, by our tests."], "caution": "Some of these results are doubtful; see the notes after them.", "values": {"host_band_gap_eV": 5.68, "stable_charges": [1, 0, -1], "transition_levels": [{"charges": "+1/0", "above_valence_band_eV": 1.89, "below_conduction_band_eV": 3.79}, {"charges": "0/-1", "above_valence_band_eV": 2.62, "below_conduction_band_eV": 3.05}]}, "structure": {"cell": {"a": 7.765}, "sites": [["Sr", "8c", 0.25, 0.25, 0.25], ["Co", "4a", 0, 0, 0], ["Ta", "4b", 0.5, 0.5, 0.5], ["O", "24e", 0.2461, 0, 0]], "relaxed_in": "r²SCAN", "starting_structure": "a calculated one from the Open Quantum Materials Database"}, "ground_state": {"method": "r²SCAN", "program": "our DFT code", "energy_above_hull_meV_per_atom": 0, "magnetic_order": "none"}, "notes_on_the_results": {"notes": ["VASP then ran DD-RSH-CAM on four of the defect's structures and on the perfect cell, with the atoms held. Those are the states that were stable in r²SCAN or might become so, and the hybrid hasn't tested any other charge. The valence-band top is the perfect cell's highest level, moved by r²SCAN's step from its k-point to the true top, and the gap of 5.7 eV is DD-RSH-CAM's by our DFT code. These values leave out spin–orbit coupling, which narrows the ground state's gap by 0.03 eV. DD-RSH-CAM's share of exact exchange falls from 100% at short range to 18% at long range, which is the inverse of the crystal's electronic permittivity, and is half way between at 0.3 Å. Where a band edge is made of d levels whose shell isn't full, DD-RSH-CAM's gap can be far too wide: by 1 to 3 eV in the monoxides from MnO to NiO (Liu et al., 2020, J. Phys.: Condens. Matter 32, 015502). In our tests it is 0.7 eV too wide in TiO₂, whose shell is empty, and in LiCoO₂, whose cobalt has no moment, it is 6.5 eV where HSE06 gives 4.2.", "As the Fermi level rises through the gap, the defect's charge goes from +1 to 0, then −1. (+1/0) lies 1.89 eV above the valence-band top and 3.79 eV below the conduction-band bottom. (0/−1) lies 2.62 eV above the valence-band top and 3.05 eV below the conduction-band bottom.", "Counting from the valence-band top, the study from r²SCAN's energies, in HSE06's gap of 4.0 eV, has (+1/0) at 1.94 eV; (0/−1) at 2.17 eV. That puts (+1/0) 2.04 eV and (0/−1) 1.81 eV below HSE06's conduction-band bottom.", "At a charge of −1, it has 1 Co at 1.86 Å, 1 Ta at 1.87 Å and 4 Sr at 2.74 Å, where O had 1 Co at 1.91 Å, 1 Ta at 1.97 Å and 4 Sr at 2.75 Å. At a charge of 0, with one unpaired electron and 63% of the atoms' spin on one N, it has 1 Co at 1.79 Å, 1 Ta at 2.01 Å and 4 Sr at 2.77 to 2.80 Å, where O had 1 Co at 1.91 Å, 1 Ta at 1.97 Å and 4 Sr at 2.75 Å. At a charge of +1, with two unpaired electrons and 68% of the atoms' spin on one N, it has 1 Co at 1.71 Å, 1 Ta at 2.18 Å and 4 Sr at 2.82 Å, where O had 1 Co at 1.91 Å, 1 Ta at 1.97 Å and 4 Sr at 2.75 Å.", "At a charge of +1, DD-RSH-CAM leaves a force of 4.5 eV/Å, net of any in the perfect cell, on an atom, so that state might gain up to some tenths of an eV by relaxing."]}, "run_times": {"this_property": ["Our DFT code, r²SCAN DFPT permittivity and Born charges with their ground state (10 atoms, 5×5×5 k-mesh, further k-points of its own for the field's response): 43 s on 4 vCPUs (AMD EPYC).", "Our DFT code, RPA@r²SCAN dielectric matrix at one q-point with its ground state (10 atoms, 4 k-points, 1,051 empty bands, 150 eV screening cutoff): 7 s on 16 vCPUs (AMD EPYC).", "Our DFT code, DD-RSH-CAM single point (10 atoms, 5×5×5 k-mesh): 18 s on 16 vCPUs (AMD EPYC).", "Our DFT code, DD-RSH-CAM's screened stand-in single point with band energies (10 atoms, 5×5×5 k-mesh, bands at 1 k-point): 26 s on 16 vCPUs (AMD EPYC).", "Our DFT code, r²SCAN single point (10 atoms, 5×5×5 k-mesh): 5 s on 4 vCPUs (AMD EPYC).", "Our DFT code, HSE06 single point with band energies (10 atoms, 5×5×5 k-mesh, bands at 1 k-point): 11 s on 16 vCPUs (AMD EPYC).", "Our DFT code, r²SCAN single point with band energies (10 atoms, 6×6×6 k-mesh, bands at 4 k-points): 6 s on 4 vCPUs (AMD EPYC).", "Our DFT code, r²SCAN DFPT Γ-point phonons, permittivity and Born charges with their ground state (10 atoms, 5×5×5 k-mesh, further k-points of its own for the field's response): 27 s on 16 vCPUs (AMD EPYC).", "pydefect, finite-size charge corrections, 17 runs: 2 to 4 s each on 4 vCPUs (AMD EPYC), summing to 45 s.", "Its runs, timed or not, include those on the perfect crystal, and the semilocal search for the defect's structures."]}}